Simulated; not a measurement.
{"fragment": "Al(N(CH3)2)2(CH3)", "formula": "AlC5H15N2", "face": "Al₃Ti(110)", "about": "Part of a network of reactions for the thermal atomic layer deposition of Al3Ti on itself. The slab was cut from the crystal at rev-vdW-DF2's lattice (a = 3.833, c = 8.610 Å), and is 8.1 Å thick, with its lowest 57% of atoms held and Al outermost. In rev-vdW-DF2 it had the lowest surface energy of 23 endings of 9 low-index faces that aren't polar, each in its smallest cell, at chemical potentials midway between those of the film's equilibria with its two neighbouring solids. In rev-vdW-DF2's tests of this slab with Cl, CO and an adatom, a finer k-mesh than the energies' moved an energy of adsorption by up to 0.03 eV (1.9%), a wider cell (where the site was the same) by 0.007 eV (0.5%), and more held layers by 0.07 eV (4.5%), where the percentages are of those energies' mean size.", "method": "Plane-wave PAW DFT. rev-vdW-DF2 made the structures and vibrations, from starts that learned potentials proposed, and r²SCAN+rVV10, optB88-vdW and RPBE are single points on those structures. optB88-vdW is close kin to rev-vdW-DF2, so their agreement shows little, and RPBE has no dispersion, so it binds large fragments too weakly. A star marks what is adsorbed. Each fragment is alone in its cell on a clean face, where a film that grows is crowded and rough. Energies are electronic, with no zero-point energy unless they say so. The slab is Al66Ti18, with its lowest 48 atoms held, in a cell of 1.40 nm² by 25 Å, with a dipole correction. Its k-mesh is 2×2 shifted for structures and 3×3 shifted for energies, which are extrapolated from a Gaussian smearing of 0.2 eV. Each energy had a search for lower electronic states. rev-vdW-DF2's also tested for a magnet, and the other methods have spin only where it found one. Free molecules and solids were relaxed in rev-vdW-DF2 too, in cells and meshes of their own, and each method has one cutoff for them and the slab. Atoms count as bonded within 1.22 times the sum of their covalent radii plus 0.1 Å, and hollows of different stacking aren't told apart. Wavenumbers are with the slab held still, so by the reduced mass the stretch of a bond to one of its atoms is too low, by up to about half where that atom is much the lighter.", "search": "The learned potential PET-MAD relaxed 112 starts, which were made by docking it at random sites. It then tried 96 changes to the lowest. Another learned potential relaxed 144 more starts. DFT relaxed 3 of the proposed structures.", "known_errors": ["Against 9 binding energies of H, O and small molecules on Ru, Rh and Ir, derived from measurements, the mean absolute error was 0.33 eV (29% of the mean size) in rev-vdW-DF2, 0.49 (43%) in r²SCAN+rVV10, 0.33 (29%) in optB88-vdW and 0.29 (25%) in RPBE. In rev-vdW-DF2, all of them were too strong. RPBE's error is mostly that of NH₃ and two alkanes, which it binds too weakly or not at all. In rev-vdW-DF2, 7 differences between them of over 0.2 eV (0.61 on average) were 25% off, and 100% had the right sign. So rev-vdW-DF2 missed our pass mark (0.2 eV and 25%, with differences under 50% off and 85% right in sign). Trends between faces are barely tested. No measured case had a halogen, a precursor or a large ligand, or was on Mo or a compound.", "In all 26 whole reactions that were checked against tabulated enthalpies (of metal halides, carbonyls and RuO₄), all four methods put the way from the gaseous precursor to the film too far uphill, by a mean 1.6 to 1.9 eV a molecule (47% to 57% of the mean size). Their spread doesn't show this error, and how it's shared among the steps is unknown.", "A random 75 early fragments were searched again, about three times as hard and from another seed. In rev-vdW-DF2 that found a state over 0.1 eV lower (3% of a mean formation energy) in 6 of them, by at most 0.8 eV. The larger ones among them had had about 50 to 65 starts on PET-MAD, where later ones have 112."], "first_starts_that_became_something_else_on_PET-MAD": {"Al(N(CH3)2)2* + CH3*": 5, "Al(N(CH3)2)(CH3)* + N(CH3)2*": 2}, "adsorption_energy_eV": {"reaction": "Al(N(CH3)2)2(CH3)(g) → Al(N(CH3)2)2(CH3)*", "rev-vdW-DF2": -2.61, "r²SCAN+rVV10": -2.8, "optB88-vdW": -2.64, "RPBE": -1.1, "range": "1.70 eV, 74% of their mean size (0.19 eV without RPBE)", "signs": "agree"}, "formation_energy_eV": {"reaction": "Al(solid) + 5 CH4(g) + 2 NH3(g) → Al(N(CH3)2)2(CH3)* + 5.5 H2(g)", "rev-vdW-DF2": 1.29, "r²SCAN+rVV10": 1.67, "optB88-vdW": 0.98, "RPBE": 3.82, "range": "2.84 eV, 146% of their mean size (0.69 eV without RPBE)", "signs": "agree"}, "desorption": {"about": "Whole, by detailed balance with an ideal gas, assuming that every collision sticks with no barrier, on 15 sites a nm². It may react sooner. The adsorbate's atoms vibrate harmonically on a rigid slab, with imaginary modes and those under 50 cm⁻¹ raised to that, which understates the entropy of what is loosely bound.", "°C": [200, 300, 400], "rev-vdW-DF2_zero_point_change_on_adsorbing_eV": 0.06, "free_energy_of_adsorption_at_10_Pa_eV": {"rev-vdW-DF2": [-0.99, -0.67, -0.34], "r²SCAN+rVV10": [-1.18, -0.86, -0.53], "optB88-vdW": [-1.02, -0.69, -0.37], "RPBE": [0.52, 0.85, 1.17]}, "log10_rate_constant_per_s": {"rev-vdW-DF2": [-6.7, -2.0, 1.2], "r²SCAN+rVV10": [-8.8, -3.7, -0.2], "optB88-vdW": [-7.0, -2.3, 1.0], "RPBE": [9.4, 11.2, 12.5], "range": [18.2, 14.9, 12.7], "range_without_RPBE": [2.1, 1.7, 1.4]}}, "in_rev-vdW-DF2": {"bonded": "Al to 4 Al and 1 Ti; N to 1 Al (×2)", "bonds_to_the_slab_Å": {"Al1–Al(s)": [2.88, 2.88, 3.17, 3.17], "Al1–Ti(s)": [2.95], "N10–Al(s)": [2.01], "N19–Al(s)": [2.01]}, "own_bonds_Å": {"Al1–C2": 1.99, "Al1–N10": 2.04, "C6–N10": 1.48, "N10–C11": 1.48, "Al1–N19": 2.04, "C15–N19": 1.48, "N19–C20": 1.48}, "bader_charge_e": -0.88, "bader_charges_e": {"Al1": 1.7, "C2": -0.68, "C6": 0.3, "N10": -1.49, "C11": 0.29, "C15": 0.29, "N19": -1.49, "C20": 0.3}, "work_function_eV": {"clean": 4.3, "with_it": 3.7}, "d_band_centre_of_the_bonded_atoms_when_clean_eV": 1.23, "largest_move_of_a_slab_atom_Å": 0.18, "wavenumbers_cm-1": "59 78 81 116 143 157 166 182 189 196 219 220 233 254 274 282 297 313 333 370 437 453 481 483 587 633 649 876 881 1015 1019 1072 1076 1085 1090 1135 1137 1181 1193 1197 1379 1384 1392 1396 1408 1410 1413 1423 1427 1431 1438 1447 1456 1459 2886 2890 2891 2893 2906 2935 2941 2951 2952 2963 2964 2975 2988 2996 3011", "poses_and_their_eV_above_it_on_the_structures_mesh": [["Al to 4 Al and 1 Ti; N to 1 Al (×2)", 0.0], ["Al to 2 Al and 1 Ti; N to 1 Al (×2)", 0.27], ["Al to 3 Al and 1 Ti; N to 1 Al (×2)", 0.35]], "structure_Å": "Al1 0.00 0.00 1.69; C2 -1.52 -0.01 2.98; H3 -1.16 0.00 4.03; H4 -2.17 0.87 2.86; H5 -2.16 -0.89 2.86; C6 2.33 1.64 2.87; H7 3.06 1.01 2.34; H8 2.76 2.66 2.95; H9 2.18 1.24 3.89; N10 1.05 1.69 2.13; C11 0.19 2.68 2.83; H12 0.66 3.68 2.82; H13 0.02 2.37 3.87; H14 -0.79 2.77 2.34; C15 0.22 -2.67 2.83; H16 0.70 -3.67 2.83; H17 0.04 -2.37 3.88; H18 -0.77 -2.78 2.34; N19 1.06 -1.69 2.12; C20 2.35 -1.62 2.85; H21 3.06 -0.98 2.32; H22 2.79 -2.63 2.93; H23 2.21 -1.22 3.87; Ti(s) -0.18 0.00 -1.26; Al(s) -1.55 -2.12 -0.09; Al(s) 1.22 2.13 0.18; Al(s) 1.23 -2.13 0.17; Al(s) -1.55 2.11 -0.10"}, "run_times": ["a search for a fragment's poses with the learned potential PET-MAD (107 atoms): 781 s on 16 vCPUs (AMD EPYC).", "relaxations with a learned potential, and not DFT (107 atoms): 46 s on one shared H100.", "rev-vdW-DF2 relaxation of a slab, 4 runs (84 to 107 atoms): 22 to 417 s each on 16 vCPUs (AMD EPYC, Intel Xeon).", "rev-vdW-DF2 single point on a slab, with a search for lower electronic states, 3 runs (84 to 107 atoms): 16 to 228 s each on 16 vCPUs (AMD EPYC).", "r²SCAN+rVV10 single point on a slab, with a search for lower electronic states, 2 runs (84 to 107 atoms): 87 to 127 s each on 16 vCPUs (AMD EPYC).", "optB88-vdW single point on a slab, with a search for lower electronic states, 2 runs (84 to 107 atoms): 23 to 40 s each on 16 vCPUs (AMD EPYC).", "RPBE single point on a slab, with a search for lower electronic states, 2 runs (84 to 107 atoms): 21 to 38 s each on 16 vCPUs (AMD EPYC, Intel Xeon).", "rev-vdW-DF2 force constants of an adsorbate by finite differences in the DFT code, 4 runs (107 atoms): 427 to 1,256 s each on 16 vCPUs (AMD EPYC)."]}